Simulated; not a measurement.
{"formula": "Tl2Cd2(SO4)3", "space_group": "P2_13", "property": "relaxed structure and ground state", "method": {"name": "PBE+D3", "program": "dft", "in_general": "The crystal is relaxed with density functional theory in a plane-wave PAW code, using PBE+D3, with spin. That is PBE, a GGA functional, with the D3(BJ) correction for dispersion forces. DFT starts from a learned potential's guess (PET-MAD or PET-OMat) where that lies near the starting structure, and from the starting structure too where the guess goes far. A few collinear magnetic orders are tried wherever a moment survives, and the relaxation keeps the starting symmetry unless such an order lowers it. All this is at 0 K, for perfectly ordered crystals, without zero-point energy, spin–orbit coupling or a Hubbard U.", "caveats": ["Spin–orbit coupling, which is left out, may narrow this gap. In our tests on 202 insulators with thallium, pooled over methods from PBE and r²SCAN to hybrids and G₀W₀, it took 0.15 eV off the gap in the median, and up to 1.0."]}, "caution": "Some of these results are doubtful; see the notes after them.", "values": {"volume_Å3_per_atom": 15.42, "density_g_per_cm3": 5.22, "formation_energy_eV_per_atom": -1.387, "band_gap_eV": 4.18, "least_direct_gap_eV": 4.19, "magnetic_order": "none"}, "structure": {"cell": {"a": 10.543}, "sites": [["Tl", "4a", 0.0551, 0.0551, 0.0551], ["Tl", "4a", 0.8153, 0.8153, 0.8153], ["Cd", "4a", 0.3345, 0.3345, 0.3345], ["Cd", "4a", 0.586, 0.586, 0.586], ["S", "12b", 0.017, 0.2242, 0.3766], ["O", "12b", 0.0078, 0.5908, 0.1676], ["O", "12b", 0.0051, 0.0575, 0.751], ["O", "12b", 0.027, 0.8135, 0.2236], ["O", "12b", 0.0945, 0.8459, 0.7408]], "relaxed_in": "PBE+D3", "starting_structure": "a measured one from the Crystallography Open Database", "before_relaxation": {"space_group": "P2_13", "cell": {"a": 10.421}, "sites": [["Tl", "4a", 0.0518, 0.0518, 0.0518], ["Tl", "4a", 0.8175, 0.8175, 0.8175], ["Cd", "4a", 0.3322, 0.3322, 0.3322], ["Cd", "4a", 0.5896, 0.5896, 0.5896], ["S", "12b", 0.0141, 0.2222, 0.3758], ["O", "12b", 0.0001, 0.5958, 0.1732], ["O", "12b", 0.0121, 0.061, 0.741], ["O", "12b", 0.038, 0.8161, 0.218], ["O", "12b", 0.0981, 0.8553, 0.747]]}}, "measured": ["Measured at 295 K: a = 10.421 Å (Guelylah et al., Acta Crystallographica C, 1996; COD 2005699). The relaxed volume is 3.5% larger. In the measured cell, the relaxed fractional coordinates put every atom within 0.14 Å of its measured place. One S atom's 4 nearest O in the measured crystal lie at a mean of 1.43 Å, and in the relaxed one the same atoms lie at a mean of 1.50 Å. Either the calculation or the measurement may be at fault, since published coordinates are often much less sure than the cell."], "notes_on_the_results": {"notes": ["Relaxed Tl₂Cd₂(SO₄)₃: space group P2_13, 76 atoms in the primitive cell, 15.42 Å³ per atom, 5.22 g/cm³", "Neighbours: Tl1 has 9 O (3 at 3.02, 3 at 3.12 and 3 at 3.25 Å) [3 more O at 3.69 Å]. Tl2 has 15 O at 3.06 to 3.39 Å. Cd1 and Cd2 have 6 O at 2.27 to 2.35 Å [CdO₆ octahedron, angles 81 to 97°]. S has 4 O (2 at 1.49 and 2 at 1.50 Å). O1 has 1 S at 1.50 Å, 1 Cd at 2.28 Å (S–O–Cd 125°) and 2 Tl at 3.02 and 3.39 Å. O2 has 1 S at 1.50 Å, 1 Cd at 2.31 Å (S–O–Cd 146°) and 3 Tl (1 at 3.25, 1 at 3.31 and 1 at 3.39 Å). O3 has 1 S at 1.49 Å, 1 Cd at 2.35 Å (S–O–Cd 166°) and 2 Tl at 3.12 and 3.35 Å. O4 has 1 S at 1.49 Å, 1 Cd at 2.27 Å (S–O–Cd 143°) and 1 Tl at 3.06 Å. The shortest Tl–S distance is 3.59 Å.", "Formation energy: −1.387 eV per atom, from hcp Tl (space group P6_3/mmc), hcp Cd (space group P6_3/mmc), orthorhombic S₈ (space group Fddd) and O₂ molecules.", "D3's coefficients for Tl aren't steady in this crystal. As its lengths go from 85% to 102%, their change moves D3's energy by 46 meV per atom, by the program s-dftd3. In our tests of HSE06+D3, crystals in which it moved by over 8 meV per atom typically came out 2% larger in volume than in r²SCAN+rVV10, and others 3% smaller. So this cell and its energy may be false.", "Magnetism: no moments survive from a start with parallel spins.", "Band gap (PBE+D3): 4.18 eV, indirect, from a point near k = (0.11, 0.11, 0.11) to Γ. At their nearest, the two edges' k-points lie 0.11 Å⁻¹ apart. The least direct gap is 4.19 eV, at a point near k = (0.06, 0.06, 0.06). Spin–orbit coupling, which is left out, may narrow this gap. In our tests on 202 insulators with thallium, pooled over methods from PBE and r²SCAN to hybrids and G₀W₀, it took 0.15 eV off the gap in the median, and up to 1.0. Here k is in the reciprocal axes of the conventional cell."], "on_the_method": {"caveats": ["D3's coefficients for Tl aren't steady in this crystal. As its lengths go from 85% to 102%, their change moves D3's energy by 46 meV per atom, by the program s-dftd3. In our tests of HSE06+D3, crystals in which it moved by over 8 meV per atom typically came out 2% larger in volume than in r²SCAN+rVV10, and others 3% smaller. So this cell and its energy may be false.", "D3's coefficients change steeply with this crystal's size, which may have given it a false cell, energy, modulus or magnetic order."]}}, "run_times": {"this_calculation": ["The learned potential PET-MAD, first guess at the structure, which DFT may not use (76 atoms): 19 s on 4 vCPUs (AMD EPYC).", "PBE+D3 single point (76 atoms, 3×3×3 k-mesh, spin-polarised): 79 s on 16 vCPUs (AMD EPYC).", "PBE+D3 relaxation, 2 runs (76 atoms): 82 s (32 k-points, 2 steps) and 15 min (3×3×3 k-mesh, 17 steps) on 16 vCPUs (Intel Xeon).", "PBE+D3 single point with band energies, 3 runs (76 atoms, 3×3×3 k-mesh): from 91 s (bands at 9 k-points) to 2.6 min (bands at 19 k-points) on 16 vCPUs, summing to 6.2 min.", "s-dftd3, D3 dispersion energies at several volumes (76 atoms): 1 s on 4 vCPUs (AMD EPYC).", "Together these used 6.5 vCPU-hours."]}}